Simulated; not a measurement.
{"formula": "Ta2NbMo3", "space_group": "P4/mmm", "property": "orbital make-up of the electronic states", "method": {"name": "r²SCAN, with Löwdin's projections of the states", "program": "our DFT code", "known_error": "In our tests on 61 crystals, our DFT code and VASP agreed within 0.05 eV on a centre and 1 point on a share nine times in ten, but another choice of orbitals often changes a share by 10 to 60% of itself, and typically moves a centre by 0.1 eV, or by 0.3 for an early metal's d and 0.7 for a metal's p."}, "notes": ["Our DFT code projects the states on free atoms' orbitals, made orthogonal by Löwdin's method, and our own script averages over energy, so counts and shares are approximate.", "A shell's centre is the mean energy of the middle 80% of its filled states, over all its element's atoms, and its marks are the means around their 10% and 90% points. Its count includes its share of the bonds, so a formally empty shell has one too.", "Energies are from the Fermi level, and states are counted down to −17 eV. A shell may have gaps between its marks, so its centre is a mean and needn't be a level. Weight in a distant band can pull a mark far out, and the centre too.", "Densities of states are of both spins, and are converged to about 5%, except beside narrow peaks and in dips. Those at the Fermi level are averaged over about 0.1 eV, so beside a steep edge they take in its tail.", "The rest of the states lies in shells that aren't named, such as most elements' outer s, or in no orbital, as between the atoms. Most metals' empty p shells aren't projected on, so their neighbours' counts and shares take in part of that weight.", "These states are calculated without spin–orbit coupling, which would split Ta 5d."], "values": {"filled_shells": {"Ta 5d": {"electrons_per_atom": 3.9, "centre_eV": -2.07, "lower_mark_eV": -3.9, "upper_mark_eV": -0.5}, "Nb 4d": {"electrons_per_atom": 4.2, "centre_eV": -2.04, "lower_mark_eV": -3.8, "upper_mark_eV": -0.5}, "Mo 4d": {"electrons_per_atom": 5.3, "centre_eV": -1.98, "lower_mark_eV": -3.8, "upper_mark_eV": -0.5}}, "states_at_the_fermi_level_per_eV_per_atom": 0.56, "mean_states_per_eV_per_atom_in_ranges_from_the_fermi_level": {"−1.5 to 0 eV": 1.28, "−0.3 to 0 eV": 0.83, "0 to 0.3 eV": 0.52, "0 to 1.5 eV": 0.42}, "shares_at_the_fermi_level_percent": {"Mo 4d": 47, "Ta 5d": 21, "Nb 4d": 11, "the rest": 20}, "states_at_the_fermi_level_per_eV_per_atom_of_its_element": {"Ta 5d": 0.36, "Nb 4d": 0.38, "Mo 4d": 0.53}}, "structure": {"cell": {"a": 3.216, "c": 9.654}, "sites": [["Ta", "2g", 0, 0, 0.3336], ["Nb", "1a", 0, 0, 0], ["Mo", "1d", 0.5, 0.5, 0.5], ["Mo", "2h", 0.5, 0.5, 0.1664]], "relaxed_in": "r²SCAN", "starting_structure": "a calculated one from the Alexandria database"}, "ground_state": {"method": "r²SCAN", "program": "our DFT code", "energy_above_hull_meV_per_atom": 2, "magnetic_order": "none"}, "notes_on_the_results": {"notes": ["Within 1.5 eV of the Fermi level the density of states, per eV and atom and averaged over about 0.1 eV, is highest (1.77) at −0.75 eV. It stays above half of that from −2.33 to −0.18 eV, which reaches beyond those 1.5 eV. Within 1.5 eV of the Fermi level it is lowest (0.24) at +1.20 eV."]}, "run_times": {"this_property": ["Our DFT code, r²SCAN single point with density of states (6 atoms, 484 k-points, 2,800-point k-mesh for the density of states): 28 s on 4 vCPUs (AMD EPYC)."]}}